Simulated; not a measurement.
{"formula": "Mg5Ag4In", "space_group": "P4/mmm", "property": "relaxed structure and formation energy", "method": {"name": "r²SCAN", "program": "dft", "known_error": "On alloys and other crystals with few anions or none in our tests, it missed measured formation enthalpies by 0.05 eV per atom and volumes by 1.5% on average. Its competing phases and elements may have used any of our builds. Put on one zero, their energies agreed within 0.13 meV per atom in nine of ten, but about one magnetic run in fifty ended in another state."}, "notes": ["The hull is built from a list of measured and predicted phases of these elements, in the same method. Most of those were relaxed by a learned potential and then loosely by DFT, which in a few left the potential's cell as it was.", "In our tests the cohesive energies of 22 transition metals missed by 0.4 eV per atom on average, and a compound carries its elements' errors in proportion.", "The states at the Fermi level are averaged over about 0.1 eV.", "A label such as Mg1 counts that element's sites, in the structure's order.", "The formation energy is relative to hcp Mg, fcc Ag and tetragonal In.", "Our list of phases has no other structure of this formula, so none was compared."], "values": {"formation_energy_eV_per_atom": -0.193, "energy_above_hull_meV_per_atom": 3, "cohesive_energy_eV_per_atom": 2.44, "band_gap_eV": 0.0, "states_at_fermi_level_per_eV_per_atom": 0.29, "unenhanced_sommerfeld_coefficient_mJ_per_K2_per_mol_of_atoms": 0.68, "density_g_per_cm3": 5.85, "volume_Å3_per_atom": 18.94, "magnetic_order": "none", "dimensions_of_bonding": 3, "is_polar": false, "nearest_neighbours_Å": {"Mg–Ag": 2.86, "Mg–In": 3.12}, "neighbours": {"Mg1": "8 Ag at 2.86 Å and 6 Mg (2 at 3.26 and 4 at 3.32 Å)", "Mg2": "8 Ag at 2.86 Å and 6 Mg (2 at 3.26 and 4 at 3.32 Å)", "Mg3": "4 Ag at 2.86 Å, 4 In at 3.12 Å and 5 Mg (1 at 3.26 and 4 at 3.32 Å)", "Ag1": "8 Mg at 2.86 Å and 6 Ag (2 at 3.26 and 4 at 3.32 Å)", "Ag2": "8 Mg at 2.86 Å and 5 Ag (1 at 3.26 and 4 at 3.32 Å)", "In": "8 Mg at 3.12 Å and 4 In at 3.32 Å"}, "shortest_distances_of_other_pairs_Å": {"Ag–In": 3.69}, "lowest_mixture_of_other_formulas": [{"formula": "MgAg", "space_group": "Pm-3m", "share_of_atoms": 0.8, "formation_energy_eV_per_atom": -0.211, "structure_is_from": "the Materials Project"}, {"formula": "MgIn", "space_group": "P4/mmm", "share_of_atoms": 0.2, "formation_energy_eV_per_atom": -0.136, "structure_is_from": "the Materials Project"}], "energy_above_that_mixture_meV_per_atom": 3}, "structure": {"cell": {"a": 3.323, "c": 17.154}, "sites": [["Mg", "1a", 0, 0, 0], ["Mg", "2g", 0, 0, 0.1902], ["Mg", "2g", 0, 0, 0.3802], ["Ag", "2h", 0.5, 0.5, 0.095], ["Ag", "2h", 0.5, 0.5, 0.2851], ["In", "1d", 0.5, 0.5, 0.5]], "relaxed_in": "r²SCAN", "before_relaxation": {"source": "a calculated one from the Alexandria database", "space_group": "P4/mmm", "cell": {"a": 3.449, "c": 16.274}, "sites": [["Mg", "1a", 0, 0, 0], ["Mg", "2g", 0, 0, 0.1941], ["Mg", "2g", 0, 0, 0.3871], ["Ag", "2h", 0.5, 0.5, 0.0976], ["Ag", "2h", 0.5, 0.5, 0.2921], ["In", "1d", 0.5, 0.5, 0.5]]}}, "notes_on_the_results": {"notes": ["DFT reaches this structure both by itself and after a learned potential has taken the relaxation's first steps. No distortion of lower symmetry was looked for, except any that an order of spins or orbitals brings, so the crystal may be unstable against one.", "The relaxed crystal is itself among the listed phases, one from Alexandria.", "No lower state came from starting with parallel spins."]}, "run_times": {"relaxation_and_ground_state": ["The learned potential PET-MAD, first guess at the structure, which DFT may not use (10 atoms): 11 s on 4 vCPUs (AMD EPYC).", "r²SCAN single point, 6 runs (10 atoms): from 8 s (162 k-points, light settings) to 16 s (484 k-points) on 4 vCPUs (AMD EPYC), summing to 70 s.", "r²SCAN relaxation, 3 runs (10 atoms): from 14 s (256 k-points, 10 steps) to 20 s (256 k-points, 15 steps) on 16 vCPUs (AMD EPYC), summing to 52 s.", "r²SCAN relaxation, 2 runs (10 atoms): 12 s (72 k-points, 4 steps) and 23 s (196 k-points, 5 steps) on 4 vCPUs (AMD EPYC).", "r²SCAN single point with band energies (10 atoms, 288 k-points, bands at 141 k-points): 10 s on 16 vCPUs (AMD EPYC).", "Together these used 24 vCPU-minutes."]}}